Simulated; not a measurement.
{"material": "amorphous SiO₂/largely crystalline HfO₂ with an oxide layer of 75% Dy and 25% Sr", "family": "dipole layers between amorphous silica and largely crystalline hafnia", "design": {"dopant": "Dy", "codopant": "Sr", "share": 25}, "added_cations_1e14_per_cm2": {"Dy": 5.44, "Sr": 1.81}, "method": "Learned potentials made this structure. NEP89 quenched the two films, and PET-MAD relaxed them, and then, with every mass set to 25 u, melted the middle of the stack at 5000 K, held it at 3200 K for 4.5 ps, cooled it to 1400 K in 9 ps and then to 100 K, and relaxed it. r²SCAN in our DFT code at 500 eV (PAW, Γ point, dipole correction) then relaxed it for up to 12 steps, towards 0.12 eV/Å. Atoms tagged 0 stayed where the potentials put them, and those tagged 2 moved as one body. The undoped stacks' and crystalline oxides' values were calculated beforehand in our DFT code, with the same PAW files. A threshold shift is the vacuum step of a blank, which is the same stack with a layer of HfO₂, less this stack's. The learned potential is poor for open 4f shells, so it melted Y in place of Dy, and only the DFT relaxation tells the two apart. There Dy is trivalent, with its 4f electrons held in the core, so their levels are left out of the gap.", "check_against_measurements": "This method missed its check: for six elements, differences between mean shifts were 0.32 V off, where 0.25 was allowed and predicting no change gives 0.44. That supports a large change's direction, and not its size. The other quantities are unchecked. Measured with Dy alone, in other stacks: about −0.25 V from a 1 nm cap, of which an unknown share reached the interface (Van Elshocht et al., Journal of Vacuum Science and Technology B 27, 209, 2009). Measured with Sr alone, in other stacks: the most negative of five caps of unknown dose (Kirsch et al., Applied Physics Letters, 2008), whose shifts were 0.25 to 0.6 V in size (Sivasubramani et al., VLSI Symposium 2007).", "limits": "There is no silicon channel, gate metal or fixed charge, and the layer was put at the interface by hand. The potentials have no explicit long-range electrostatics. PET-MAD's energies favour large dipoles more than r²SCAN's do, so it probably exaggerates differences between layers. The slab's free faces can set its gap. The melt's height is fixed by an assumed volume for each oxide, which the added thickness mostly repeats.", "note": "This is one small glass. Its step scatters from glass to glass by 0.6 to 1.2 V, depending on the layer, so only the mean of many is a prediction. A state's shares are as our DFT code divides it among the atoms, and another division would give other shares.", "caution": "Some of these results are doubtful; see the notes after them.", "zero_of_the_shifts": "The blank only adds HfO₂ to HfO₂, which should shift nothing, yet its vacuum step lies 0.26 ± 0.05 V from that of the stack with no layer, for an unknown cause. So the zero of these shifts is unsure by about that much, and those from the blank were mostly more negative than the measured ones.", "threshold_shift_of_all_cells_V": {"mean": -0.654, "standard_error": 0.077, "cells": 128, "mean_from_the_stack_with_no_layer": -0.39}, "r2SCAN": {"vacuum_step_hafnia_less_silica_eV": 0.362, "slab_gap_eV": 3.418, "highest_filled_state_shares": {"Si": 0.0, "O": 0.95, "Hf": 0.05, "Dy": 0.0, "Sr": 0.0}, "lowest_empty_state_shares": {"Si": 0.0, "O": 0.4, "Hf": 0.6, "Dy": 0.0, "Sr": 0.0}, "threshold_shift_V": -1.522, "largest_force_left_eV_per_angstrom": 0.102, "dopants": {"Dy": {"effective_coordination_number": 4.96, "oxygen_bond_angstrom": 2.233, "share_of_its_oxygens_on_Si": 0.46, "share_of_its_oxygens_on_Hf": 0.54}, "Sr": {"effective_coordination_number": 6.21, "oxygen_bond_angstrom": 2.593, "share_of_its_oxygens_on_Si": 0.56, "share_of_its_oxygens_on_Hf": 0.56}}, "Si_O_Si_bridges": 40, "oxygens_on_one_Si": 15, "O_O_bonds": 0}, "structure_from_the_learned_potentials": {"cell_angstrom": [10.5, 10.5, 30.0], "elements": "Si Si O O Si O Si O Si Si O O O O O O Si O O Si O O Si O O O O O Si O O O O Si O O Si Si O O Si O Si Si O O Si Si O O O O O O Si O O O O O O O Si O O Si O Si Si O O Si O O O O O O Hf O Hf O O O Hf O O O O O O O Hf O O Hf O O O Hf O Hf Hf Hf Hf O Hf O Hf Hf O Hf O O O O O Hf O O Hf Hf O O Hf Hf O O O O O O O O O Hf Hf O O O Hf O Hf Hf O O Dy Dy O Dy Dy O Sr O O Dy O Dy O Sr O O O", "tags": "0101000011100001110111100100111111100110000111000101011000111001111011102221111221112111112212221111212212212112212121122121211112111222112111121111111111111111111", "positions_angstrom": [[4.026, 0.804, 6.418], [4.452, 3.821, 16.397], [7.85, 9.579, 5.572], [8.068, 6.132, 10.158], [6.425, 9.243, 6.329], [7.815, 1.216, 8.785], [9.622, 6.257, 6.247], [5.628, 2.714, 9.065], [4.953, 7.662, 11.406], [2.612, 2.624, 10.719], [1.678, 3.18, 11.866], [0.784, 2.546, 5.727], [5.471, 4.987, 5.778], [0.204, 5.222, 5.546], [9.85, 6.064, 7.866], [5.929, 7.609, 10.078], [6.992, 2.184, 9.778], [4.115, 9.032, 11.16], [6.724, 6.075, 7.839], [6.616, 6.303, 9.433], [10.086, 4.385, 9.784], [3.548, 3.91, 10.407], [8.74, 4.703, 10.612], [9.876, 7.841, 5.9], [8.093, 5.905, 5.737], [5.792, 7.569, 12.769], [2.8, 4.302, 5.666], [1.184, 4.244, 7.739], [0.983, 6.013, 14.304], [6.859, 1.249, 11.225], [1.472, 6.051, 9.852], [2.029, 2.086, 9.344], [5.844, 2.987, 16.545], [4.737, 4.041, 9.335], [5.69, 5.124, 9.988], [3.598, 0.368, 7.951], [8.024, 10.09, 8.695], [2.109, 6.549, 11.304], [10.451, 7.234, 14.103], [4.524, 2.376, 6.262], [1.084, 0.961, 6.03], [5.212, 10.276, 5.945], [9.383, 9.387, 6.141], [8.405, 0.223, 11.555], [5.428, 3.248, 12.443], [3.606, 1.476, 11.296], [1.238, 4.073, 6.127], [2.177, 0.593, 8.74], [4.113, 4.438, 7.919], [5.151, 0.665, 13.224], [6.049, 7.687, 5.931], [3.752, 6.495, 11.33], [2.629, 0.649, 5.549], [8.262, 9.686, 10.263], [6.183, 1.896, 12.735], [6.734, 9.429, 7.931], [9.28, 9.691, 7.747], [1.032, 0.646, 7.618], [7.784, 3.476, 10.227], [9.04, 4.814, 12.171], [1.628, 8.081, 11.503], [10.432, 10.447, 5.448], [4.257, 4.004, 6.361], [7.456, 2.01, 13.673], [1.85, 6.54, 15.571], [2.549, 9.4, 11.32], [1.987, 10.049, 9.944], [0.467, 5.274, 8.759], [3.552, 0.992, 12.866], [8.301, 9.929, 12.947], [2.504, 10.234, 12.732], [6.55, 6.152, 6.244], [5.438, 9.74, 23.74], [7.904, 8.321, 22.397], [2.888, 9.864, 23.853], [0.513, 4.464, 14.513], [6.763, 6.479, 20.351], [7.006, 8.196, 18.041], [8.581, 0.726, 14.817], [10.411, 9.891, 23.896], [9.74, 1.317, 23.543], [10.264, 1.76, 14.483], [0.071, 8.185, 21.755], [1.502, 8.18, 18.08], [9.507, 4.654, 23.41], [6.377, 10.054, 20.203], [9.064, 4.499, 17.03], [1.212, 1.416, 18.076], [4.097, 8.984, 18.691], [1.367, 2.88, 20.188], [3.0, 6.521, 23.781], [7.928, 4.469, 22.226], [2.504, 10.047, 18.311], [0.503, 2.98, 23.69], [8.373, 6.347, 23.871], [6.66, 9.925, 22.17], [3.886, 1.108, 18.561], [6.78, 5.074, 18.08], [5.366, 4.887, 21.782], [8.198, 6.34, 17.354], [5.468, 1.265, 21.934], [5.622, 8.092, 19.603], [4.143, 8.203, 23.291], [1.833, 2.976, 22.164], [8.04, 9.863, 17.543], [2.656, 8.23, 21.877], [1.544, 9.927, 22.247], [1.224, 6.408, 20.099], [4.195, 1.017, 23.544], [10.476, 1.207, 19.65], [9.393, 2.871, 19.19], [9.565, 7.996, 23.448], [0.313, 6.407, 23.752], [5.328, 8.275, 21.653], [2.733, 4.768, 21.936], [9.327, 6.218, 19.3], [5.721, 1.707, 24.552], [5.457, 4.861, 19.686], [4.177, 3.162, 19.996], [8.59, 2.927, 24.252], [6.869, 6.295, 22.353], [2.761, 2.95, 18.568], [7.979, 0.837, 22.822], [6.823, 0.986, 18.148], [4.262, 4.904, 23.445], [7.572, 3.088, 17.776], [4.519, 7.685, 16.24], [1.335, 9.997, 20.106], [9.375, 10.075, 19.134], [3.419, 2.981, 23.614], [1.272, 4.334, 18.025], [0.082, 1.13, 21.782], [2.389, 9.953, 16.36], [5.492, 6.733, 23.727], [2.673, 1.112, 22.022], [1.626, 6.431, 22.183], [5.531, 1.428, 19.739], [8.679, 1.88, 16.536], [5.951, 4.26, 24.232], [6.684, 3.053, 19.664], [0.006, 7.951, 19.399], [4.122, 4.59, 17.833], [0.04, 4.654, 19.596], [6.78, 2.774, 23.312], [3.196, 2.751, 16.527], [1.8, 5.807, 12.758], [0.153, 3.079, 16.321], [6.049, 8.079, 15.038], [9.565, 7.913, 17.525], [3.212, 6.722, 17.493], [10.239, 3.006, 12.771], [3.161, 2.107, 13.913], [4.668, 0.75, 16.085], [0.145, 4.667, 21.734], [9.516, 1.337, 11.483], [0.682, 8.55, 15.949], [6.909, 10.079, 15.708], [3.604, 4.138, 13.202], [9.485, 9.903, 16.012], [8.425, 7.174, 12.921], [4.348, 6.52, 19.424], [7.706, 6.822, 15.469], [4.316, 4.738, 15.099]]}, "structure_after_r2SCAN": {"cell_angstrom": [10.5, 10.5, 30.0], "elements": "Si Si O O Si O Si O Si Si O O O O O O Si O O Si O O Si O O O O O Si O O O O Si O O Si Si O O Si O Si Si O O Si Si O O O O O O Si O O O O O O O Si O O Si O Si Si O O Si O O O O O O Hf O Hf O O O Hf O O O O O O O Hf O O Hf O O O Hf O Hf Hf Hf Hf O Hf O Hf Hf O Hf O O O O O Hf O O Hf Hf O O Hf Hf O O O O O O O O O Hf Hf O O O Hf O Hf Hf O O Dy Dy O Dy Dy O Sr O O Dy O Dy O Sr O O O", "tags": "0101000011100001110111100100111111100110000111000101011000111001111011102221111221112111112212221111212212212112212121122121211112111222112111121111111111111111111", "positions_angstrom": [[4.026, 0.804, 6.418], [4.021, 3.74, 16.29], [7.85, 9.579, 5.572], [8.042, 6.124, 10.163], [6.425, 9.243, 6.329], [7.815, 1.216, 8.785], [9.622, 6.257, 6.247], [5.628, 2.714, 9.065], [4.873, 7.661, 11.262], [2.558, 2.623, 10.674], [1.599, 3.116, 11.826], [0.784, 2.546, 5.727], [5.471, 4.987, 5.778], [0.204, 5.222, 5.546], [9.85, 6.064, 7.866], [5.849, 7.602, 9.943], [6.987, 2.178, 9.758], [4.042, 9.024, 11.0], [6.724, 6.075, 7.839], [6.597, 6.284, 9.422], [10.092, 4.395, 9.786], [3.498, 3.914, 10.384], [8.728, 4.686, 10.586], [9.876, 7.841, 5.9], [8.093, 5.905, 5.737], [5.732, 7.572, 12.597], [2.8, 4.302, 5.666], [1.184, 4.244, 7.739], [0.803, 5.925, 14.19], [6.821, 1.243, 11.165], [1.454, 6.085, 9.804], [2.017, 2.105, 9.281], [5.4, 2.884, 16.424], [4.72, 4.029, 9.345], [5.674, 5.113, 10.0], [3.598, 0.368, 7.951], [8.024, 10.09, 8.695], [2.044, 6.556, 11.278], [10.258, 7.127, 13.949], [4.524, 2.376, 6.262], [1.084, 0.961, 6.03], [5.212, 10.276, 5.945], [9.383, 9.387, 6.141], [8.328, 0.165, 11.527], [5.366, 3.264, 12.356], [3.57, 1.469, 11.207], [1.238, 4.073, 6.127], [2.177, 0.593, 8.74], [4.113, 4.438, 7.919], [5.156, 0.662, 13.105], [6.049, 7.687, 5.931], [3.68, 6.497, 11.268], [2.629, 0.649, 5.549], [8.202, 9.633, 10.24], [6.152, 1.93, 12.653], [6.734, 9.429, 7.931], [9.28, 9.691, 7.747], [1.032, 0.646, 7.618], [7.794, 3.471, 10.146], [8.974, 4.727, 12.149], [1.567, 8.082, 11.49], [10.432, 10.447, 5.448], [4.257, 4.004, 6.361], [7.467, 2.102, 13.514], [1.607, 6.479, 15.469], [2.493, 9.388, 11.277], [1.901, 10.062, 9.928], [0.467, 5.274, 8.759], [3.563, 0.984, 12.771], [8.109, 9.905, 12.915], [2.533, 10.215, 12.682], [6.55, 6.152, 6.244], [4.946, 9.663, 23.585], [7.412, 8.244, 22.243], [2.397, 9.787, 23.699], [0.328, 4.386, 14.416], [6.317, 6.434, 20.182], [6.606, 8.135, 17.861], [8.352, 0.694, 14.757], [9.92, 9.814, 23.742], [9.248, 1.24, 23.389], [10.087, 1.657, 14.459], [-0.419, 8.091, 21.592], [1.172, 8.046, 17.955], [9.015, 4.577, 23.256], [5.921, 10.004, 20.04], [8.653, 4.45, 16.867], [0.794, 1.341, 17.945], [3.753, 8.908, 18.331], [0.917, 2.8, 20.036], [2.508, 6.444, 23.626], [7.436, 4.392, 22.072], [2.072, 9.962, 18.186], [0.012, 2.903, 23.535], [7.881, 6.27, 23.716], [6.168, 9.848, 22.016], [3.447, 1.025, 18.464], [6.345, 5.025, 17.884], [4.872, 4.844, 21.606], [7.804, 6.279, 17.212], [4.976, 1.188, 21.78], [5.214, 8.057, 19.448], [3.651, 8.126, 23.137], [1.341, 2.899, 22.01], [7.629, 9.819, 17.432], [2.164, 8.153, 21.723], [1.053, 9.85, 22.092], [0.762, 6.299, 19.963], [3.703, 0.94, 23.39], [10.034, 1.144, 19.497], [8.944, 2.791, 19.024], [9.073, 7.919, 23.294], [-0.179, 6.33, 23.598], [4.822, 8.224, 21.477], [2.242, 4.691, 21.782], [8.878, 6.138, 19.15], [5.229, 1.63, 24.397], [5.009, 4.823, 19.508], [3.747, 3.114, 19.843], [8.099, 2.85, 24.098], [6.377, 6.218, 22.199], [2.321, 2.894, 18.441], [7.487, 0.76, 22.668], [6.423, 0.946, 18.022], [3.771, 4.827, 23.291], [7.156, 3.048, 17.628], [4.173, 7.987, 15.748], [0.876, 9.89, 19.946], [8.937, 10.02, 18.995], [2.927, 2.904, 23.46], [0.819, 4.236, 17.907], [-0.407, 1.057, 21.619], [1.891, 9.884, 16.257], [5.0, 6.656, 23.573], [2.181, 1.035, 21.868], [1.134, 6.354, 22.028], [5.105, 1.398, 19.6], [8.329, 1.855, 16.415], [5.459, 4.183, 24.077], [6.247, 3.032, 19.504], [-0.368, 7.846, 19.256], [3.679, 4.558, 17.684], [-0.421, 4.581, 19.46], [6.288, 2.697, 23.158], [2.751, 2.688, 16.396], [1.698, 5.76, 12.682], [-0.196, 3.031, 16.26], [5.885, 8.223, 14.765], [9.215, 7.811, 17.394], [3.058, 6.874, 17.146], [10.133, 2.888, 12.749], [3.16, 2.08, 13.833], [4.245, 0.586, 16.032], [-0.344, 4.573, 21.58], [9.481, 1.228, 11.43], [0.284, 8.425, 15.858], [6.607, 10.156, 15.573], [3.501, 4.113, 13.102], [9.138, 9.832, 15.958], [8.202, 6.942, 12.906], [3.955, 6.514, 19.18], [7.397, 6.804, 15.309], [3.98, 4.734, 15.034]]}, "notes_on_the_results": {"known_limit": "Where our DFT code holds a lanthanide's 4f shell in the core, it uses pslibrary's PAW files with an added f projector. That projector was set by agreement with VASP, so a repeat in VASP isn't wholly independent. "}, "run_times": ["melt and quench of 2 cells with the learned potential PET-MAD, 64 runs (163 atoms): 3,008 to 5,317 s each on 4 vCPUs (AMD EPYC, Intel Xeon).", "r²SCAN relaxation in our DFT code, 128 runs (163 atoms): 132 to 800 s each on 16 vCPUs (AMD EPYC, Intel Xeon).", "HSE06 single point in our DFT code, 4 runs (163 atoms): 485 to 1,202 s each on 16 vCPUs (AMD EPYC, Intel Xeon)."]}